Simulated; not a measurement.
{"title": "A matched pair for the selective deposition of Mo: MoCl₅, with AcOH as the inhibitor, on Mo(110) and on TiO₂", "precursor": "MoCl₅ [molybdenum pentachloride]", "inhibitor": "AcOH [acetic acid]", "co-reactant": "H₂ [hydrogen]", "series": ["Selective deposition: MoCl₅ [molybdenum pentachloride], after each inhibitor, on two surfaces. The first is bare Mo(110), and the second is amorphous TiO₂ with 4.1 OH per nm²", "Selective deposition: MoCl₅ [molybdenum pentachloride], after AcOH [acetic acid], on two surfaces. The first is bare Mo(110), and the second is each member in turn"], "method": "Plane-wave PAW DFT, on periodic slabs. Learned potentials quenched any glass and proposed the poses and paths, and r²SCAN+rVV10 refined the lowest, so it gives the structures, bond lengths and charges. The other functionals' energies are single points on those structures, with hybrids only where the slab has a gap. A lower pose or path may exist, and only a few sorts of first reaction were searched. On a layer those were up to three sorts at what is left of the surface, and one attack on the inhibitor.", "known_errors": "Such calculations failed our test of whether they predict a measured selectivity. A kinetic rule, which we fixed beforehand, turned their energies into a call of growth on one surface, on the other, or with no selectivity. It was right for 22 of 50 published cases (44%), where always saying “no selectivity” is right for 25. Of the 25 selective cases it got 6 and had 3 backwards, and it called 9 of the other 25 selective. Where all the functionals agreed it was right for 19 of 38. On 24 further cases it got 11, as does that same guess. This tests the slabs, the energies and that rule together, and says nothing of any one energy's accuracy. The simpler comparisons of rates that are given here weren't tested themselves, and neither they nor the methods' agreement should be read as a forecast of whether or where a film grows. Each surface is one small, ideal patch, which is taken to stay as it is. A rate is that of the most reactive site that was found, however scarce, so a face with few such sites can seem as reactive as one with many. Steps, grain boundaries, dirt, later reactions, the precursor's decomposition in the gas and the growth of nuclei are left out, so a ratio of first steps' rates isn't a film's selectivity. This method's transition states missed our check against measurements: r²SCAN+rVV10 put 18 of 19, mostly of small molecules on silicon and metals, lower against the gas than experiments do, and was off by 0.38 eV on average (76% of their mean size, or 3.7 decades in a rate at 250 °C), and rev-vdW-DF2 by 0.30 eV (59%). A second check judged r²SCAN+rVV10's mean errors by pass marks that we fixed beforehand. Its measurements are mostly of small molecules, and its desorptions mostly of weakly bound ones, near 200 K. The 55 free-energy barriers to desorption from metals were 22% off, mostly too high, which passes, but is no better than guessing one value for all (rev-vdW-DF2 was 30% off, mostly too low, and misses). Without Au and Ag r²SCAN+rVV10's error is 32%, which would miss. The 31 on bare oxides and graphite were 18% off, which passes (rev-vdW-DF2 was 29% off, and misses). The 20 prefactors of desorption were 1.5 decades off, mostly too high, which only just passes, but is no better than guessing one value for all. The 16 free-energy barriers to a first reaction on metals were 26% off, mostly too low, which misses (rev-vdW-DF2 was 26% off, mostly too low, and misses). The 14 free-energy barriers to a layer's decomposition on metals were 51% off, mostly too high, which misses, and is no better than guessing one value for all (rev-vdW-DF2 was 50% off, and misses). The worst was four times too high, in a perfect layer that left its fragments no free site, and 3 more layers gave no value. The 10 chances that a precursor reacts at a collision were 4.2 decades off, too high in 8, which misses, and is no better than guessing one value for all (rev-vdW-DF2 was 4.0 decades off, too high in 8, and misses). About half of those references are our estimates from the dose that saturates a face, whereas the calculation is for its best site. The 12 chances that H₂ or CH₄ reacts at a collision with a metal were 1.6 decades off, too high in 12, which passes (rev-vdW-DF2 was 1.0 decades off, too high in 10, and passes). The 43 full layers' densities were 27% off, which misses. On metals the outcome was right for 42 of 43 molecules that react on heating, and 18 of 27 that leave whole, which misses. Another 5 of its slowest cases hadn't ended. No rate was checked for a precursor of Mo, Ru or Hf, on a native oxide, or for any precursor on a layer.", "definitions": "Energies are electronic ones, in eV, with no zero-point term. A binding energy, a top and a reaction energy count from the surface and the molecule apart, and are negative where they lie lower. A reaction's top is its highest saddle, or what stands in for one, and its products may lie higher still. Its barrier is that top above the whole molecule's bound state, as it's given. No barrier was searched between that state and the gas or a path's start, so the desorption barrier is taken as the binding's size. A reaction's values are those of the site where its path was followed, and its product may lie lower at another. A table of the fastest reaction's rates takes each method's own fastest at each temperature. But on a layer each reaction's way in from the gas was followed too, and gives the top where it's the harder step. A layer's loss counts from the intact layer, with any co-reactant apart. It's that of one of the better-held molecules, so a weaker one may go sooner, and the last ones later. A method that has no value for it is given r²SCAN+rVV10's in the fates. Those and the uptakes are a freshly dosed layer's, before any co-reactant. A star marks what is bound to the surface, and ·H a molecule or ligand that has taken up a hydrogen.", "rates": {"about": "Rates are by transition-state theory, from each named method's energies on r²SCAN+rVV10's structures, with a value for each temperature. The spread is the range of the methods' logarithms. rev-vdW-DF2 and optB88-vdW are close kin, so their agreement shows little. Gases are ideal, with their translation, rigid rotation, symmetry number and spin. Calculated vibrations are r²SCAN+rVV10's harmonic ones, of the whole molecule and of the surface's light atoms that it engages. A small imaginary one counts as real, and any under 50 cm⁻¹ is raised to that. Vibrations from the clean face are r²SCAN+rVV10's harmonic ones for the same sort of state without the inhibitor, so they leave out any entropy that crowding takes. Estimated vibrations come from a rule of ours, which turns a gas's rigid motions into soft vibrations and is fitted to calculated ones, so their prefactors are only typical ones. On 919 calculated states, most of them outside that fit, it misses the free energy's thermal part by 12% on average (about 13-fold in a rate at 280 °C), and by far more with bulky ligands, so it's shifted to match a like calculated state where there is one. Every site is taken to cover 0.2 nm², to match the calculated one, to ignore its neighbours and to trap each molecule that strikes it while it's empty. Desorption follows from that by detailed balance. “At once” marks a constant over kT/h, about 10¹³ s⁻¹, where this theory fails and no spread is given. A reaction's rate is how fast an unreacted site is converted for good, if that were its only reaction. A product can fall back until its by-product leaves, or until a further step uses it up, which is assumed to take a second. Only the time that a site spends unreacted is counted, so a rate can exceed that step's. A reaction with no barrier, whose product lies below the bound molecule, is taken straight from the gas, with no wait as that molecule, so its rate is an upper limit. A layer's group that leaves as a molecule counts as lost only once it's in the gas. An H atom that splits off an arriving molecule on a metal is assumed not to return. The rate includes the wait for a molecule, so it can't exceed the collisions, and methods that all reach that limit may still differ on the barrier. Tunnelling, other conformers and a weakly bound molecule's free gliding are left out, so the spread isn't the whole error. These are single steps on an ideal face, and not rates of growth.", "celsius": [250, 400, 550], "pressures_Pa": {"inhibitor": 100, "co-reactant": 100}}, "surfaces": {"Mo(110)": {"is": "bare Mo(110)", "work_function_eV": {"r²SCAN+rVV10": 4.74}}, "TiO₂": {"is": "amorphous TiO₂ with 4.1 OH per nm²", "note": "This is one patch of 1.5 nm² of one glass, whose sites differ from each other and from other patches'. It has a hollow about 5 Å deep.", "slab's_band_edges_from_the_vacuum_eV": {"r²SCAN+rVV10": {"highest_filled": -7.82, "lowest_empty": -4.6}, "HSE06-D3(BJ)": {"highest_filled": -8.55, "lowest_empty": -4.15}}}}, "precursor_on_the_clean_surfaces": {"Mo(110)": {"doubts": ["Some of these results are doubtful; see the notes after them."], "whole_molecule": {"held_by": "4 bonds between its Mo and the face's Mo and 8 bonds between its Cl and the face's Mo", "shortest_distances_Å": {"its Mo to the face's Mo": 2.58, "its Cl to the face's Mo": 2.41}, "its_most_stretched_bond": "Mo–Cl, by 16%", "bader_charge_of_the_bound_molecule_e": -1.8, "binding_energy_eV": {"r²SCAN+rVV10": -6.78, "rev-vdW-DF2": -6.31, "optB88-vdW": -6.23, "spread": "0.55 eV (8%)"}, "vibrations": "calculated", "desorption": {"log10_prefactor_per_second_at_400_C": 17.4, "log10_rate_constant_per_second": {"r²SCAN+rVV10": [-46.6, -32.3, -23.3], "rev-vdW-DF2": [-42.0, -28.8, -20.4], "optB88-vdW": [-41.3, -28.2, -19.9], "spread": [5.3, 3.4]}}}, "fastest_reaction_by_r²SCAN+rVV10_at_400_C": {"equation": "MoCl₅ → MoCl₄* + Cl*", "doubts": ["Some of these results are doubtful; see the notes after them."], "sort": "scission of its Mo–Cl bond", "bader_charge_of_the_gas's_atoms_at_its_end_e": -2.19, "reaction_energy_eV": {"r²SCAN+rVV10": -7.56, "rev-vdW-DF2": -6.98, "optB88-vdW": -6.85, "spread": "0.71 eV (9%)"}, "vibrations": "calculated", "notes_on_the_results": {"doubts": ["No barrier was found on the path to its product, so its rate is an upper limit."]}}, "notes_on_the_results": {"doubts": ["The search for poses also met a reacted state (MoCl₅ → MoCl₃* + Cl* + Cl*) at about -7.7 eV in r²SCAN+rVV10, below the bound molecule and every product on the surface that is given. No path to it is given, so the molecule may be held more firmly than these values and rates suggest."]}}, "TiO₂": {"cell": "1.46 nm², 117 atoms before the gas, 1×1 k-points and 540 eV", "doubts": ["Some of these results are doubtful; see the notes after them."], "whole_molecule": {"held_by": "1 bond between its Mo and the face's O, 2 bonds between its Cl and the face's Ti and 1 hydrogen bond between its Cl and the face's H", "shortest_distances_Å": {"its Mo to the face's O": 1.76, "its Cl to the face's Ti": 2.46, "its Cl to the face's H": 2.37}, "its_most_stretched_bond": "Mo–Cl, by 19%", "bader_charge_of_the_bound_molecule_e": -0.45, "binding_energy_eV": {"r²SCAN+rVV10": -1.52, "rev-vdW-DF2": -1.21, "optB88-vdW": -1.39, "HSE06-D3(BJ)": -1.62, "spread": "0.41 eV (27%)"}, "vibrations": "calculated", "desorption": {"log10_prefactor_per_second_at_400_C": 18.1, "log10_rate_constant_per_second": {"r²SCAN+rVV10": [4.8, 7.8, 9.6], "rev-vdW-DF2": [7.8, 10.1, 11.5], "optB88-vdW": [6.0, 8.7, 10.4], "HSE06-D3(BJ)": [7.0, 9.0]}}}, "fastest_reaction_by_r²SCAN+rVV10_at_400_C": {"equation": "O–H* + MoCl₅ → O–MoCl₄* + HCl", "sort": "exchange of its Cl with the face's O–H", "lengths_at_its_top_Å": {"O–H, parting": 1.07, "H–Cl, forming": 1.72, "Mo–O, forming": 1.89}, "reaction_energy_with_the_by_product_in_the_gas_eV": {"r²SCAN+rVV10": -1.39, "rev-vdW-DF2": -1.15, "optB88-vdW": -1.32, "HSE06-D3(BJ)": -1.6, "spread": "0.45 eV (32%)"}, "desorption_barrier_of_the_by_product_eV": {"r²SCAN+rVV10": 0.44, "rev-vdW-DF2": 0.35, "optB88-vdW": 0.41, "HSE06-D3(BJ)": 0.4, "spread": "0.09 eV (20%)"}, "vibrations": "calculated and estimated"}, "other_reactions": [{"equation": "MoCl₅ → MoCl₄* + Cl*, with one of the face's O pulled off it and onto the Mo", "r²SCAN+rVV10": {"reaction_energy_eV": -2.03}, "notes_on_the_results": {"doubts": ["At 400 °C its product mostly falls back."]}}], "notes_on_the_results": {"doubts": ["One of the face's protons moved to, or well towards, another atom under the bound molecule. The binding includes that, and no barrier to it was searched for.", "D3's coefficients for Mo switch near these structures, by a step of about 0.08 eV for each such atom, so HSE06-D3(BJ)'s values are less sure."]}}}, "inhibitor_on_the_clean_surfaces": {"Mo(110)": {"doubts": ["Some of these results are doubtful; see the notes after them."], "whole_molecule": {"held_by": "1 bond between its C and the face's Mo and 4 bonds between its O and the face's Mo", "shortest_distances_Å": {"its C to the face's Mo": 2.16, "its O to the face's Mo": 2.13}, "its_most_stretched_bond": "C–O, by 20%", "bader_charge_of_the_bound_molecule_e": -1.01, "binding_energy_eV": {"r²SCAN+rVV10": -1.94, "rev-vdW-DF2": -1.69, "optB88-vdW": -1.72, "spread": "0.25 eV (13%)"}, "vibrations": "calculated", "desorption": {"log10_prefactor_per_second_at_400_C": 18.4, "log10_rate_constant_per_second": {"r²SCAN+rVV10": [0.3, 4.4, 6.9], "rev-vdW-DF2": [2.8, 6.3, 8.5], "optB88-vdW": [2.5, 6.1, 8.3], "spread": [2.5, 1.9, 1.6]}}}, "fastest_reaction_by_r²SCAN+rVV10_at_400_C": {"equation": "AcOH → C₂H₃O* + O* + H*, in which further bonds part too", "sort": "scission of its O–H bond", "lengths_at_its_top_Å": {"O–H, parting": 1.26}, "bader_charge_of_the_gas's_atoms_at_its_end_e": -2.68, "reaction_energy_eV": {"r²SCAN+rVV10": -4.46, "rev-vdW-DF2": -4.04, "optB88-vdW": -4.04, "spread": "0.42 eV (9%)"}, "vibrations": "calculated", "notes_on_the_results": {"doubts": ["Bonds other than its own changed too, and the energies include that."]}}, "other_reactions": [{"equation": "AcOH → C₂H₃O₂* + H*, by C–H scission", "doubts": ["Some of these results are doubtful; see the notes after them."], "r²SCAN+rVV10": {"reaction_energy_eV": -2.2}, "notes_on_the_results": {"doubts": ["Its reaction energy is that of a lower form of the product, to which no way was calculated."]}}], "notes_on_the_results": {"doubts": ["The bound molecule has a bond far longer than in the gas (C–O, by 20%), so it's only loosely called whole."]}}, "TiO₂": {"cell": "1.46 nm², 117 atoms before the gas, 1×1 k-points and 540 eV", "whole_molecule": {"held_by": "1 bond between its O and the face's Ti and 1 hydrogen bond between its H and the face's O", "shortest_distances_Å": {"its O to the face's Ti": 2.16, "its H to the face's O": 1.58}, "its_most_stretched_bond": "O–H, by 5%", "bader_charge_of_the_bound_molecule_e": 0.03, "binding_energy_eV": {"r²SCAN+rVV10": -1.35, "rev-vdW-DF2": -1.17, "optB88-vdW": -1.28, "HSE06-D3(BJ)": -1.32, "ωB97M-V": -1.28, "spread": "0.18 eV (13%)"}, "vibrations": "calculated", "desorption": {"log10_prefactor_per_second_at_400_C": 17.9, "log10_rate_constant_per_second": {"r²SCAN+rVV10": [6.0, 8.7, 10.3], "rev-vdW-DF2": [7.7, 11.4], "optB88-vdW": [6.6, 9.2, 10.7], "HSE06-D3(BJ)": [6.3, 8.9, 10.5], "ωB97M-V": [6.7, 9.2, 10.8]}}}, "fastest_reaction_by_r²SCAN+rVV10_at_400_C": {"equation": "OH* + AcOH → OAc* + H₂O", "sort": "condensation of its O–H with the face's O–H group", "lengths_at_its_top_Å": {"O–H, parting": 1.32, "H–O, forming": 1.12, "Ti–O, forming": 3.07}, "reaction_energy_with_the_by_product_in_the_gas_eV": {"r²SCAN+rVV10": -0.77, "rev-vdW-DF2": -0.63, "optB88-vdW": -0.7, "HSE06-D3(BJ)": -0.72, "ωB97M-V": -0.74, "spread": "0.14 eV (18%)"}, "desorption_barrier_of_the_by_product_eV": {"r²SCAN+rVV10": 0.55, "rev-vdW-DF2": 0.4, "optB88-vdW": 0.46, "HSE06-D3(BJ)": 0.43, "ωB97M-V": 0.48, "spread": "0.15 eV (27%)"}, "vibrations": "calculated"}, "other_reactions": [{"equation": "AcOH → OAc* + H*, by O–H scission", "r²SCAN+rVV10": {"reaction_energy_eV": -1.32}, "notes_on_the_results": {"doubts": ["At 400 °C its product mostly falls back."]}}]}}, "inhibitor_layers": {"Mo(110)": {"form": "a layer of C₂H₃O and O from AcOH, held by C–Mo and O–Mo bonds (AcOH → C₂H₃O* + O* + ½ H₂)", "doubts": ["Some of these results are doubtful; see the notes after them."], "molecules_in_the_cell": 6, "molecules_per_nm2": 3.9, "height_Å": 3.7, "bonds_to_the_face_of_its_largest_fragment": {"C–Mo": {"for_each_molecule": 2.8, "mean_Å": 2.27}, "O–Mo": {"for_each_molecule": 2.7, "mean_Å": 2.21}}, "share_of_the_face_hidden_from_above": 0.85, "widest_opening_from_above_Å": 1.7, "widest_opening_with_one_missing_Å": 2.7, "energy_of_adding_the_first_eV": {"r²SCAN+rVV10": -3.98, "rev-vdW-DF2": -3.7, "optB88-vdW": -3.73, "spread": "0.28 eV (7%)"}, "loss_by_heat": {"equation": "C₂H₃O* → CH₃* + CO*", "doubts": ["An acid's layer on a metal may also decompose by C–O or C–H scission, which wasn't searched, and so may go far sooner than this.", "Some of these results are doubtful; see the notes after them."], "vibrations": "calculated and estimated", "notes_on_the_results": {"doubts": ["By r²SCAN+rVV10 at 400 °C its product mostly falls back, so its rate of crossing is an upper limit on its decomposing by this path.", "In C₂H₃O* → CH₃* + CO* nothing was followed to the gas. Its products lie where the path ended, which may be far above their lowest places. So the molecule may decompose nearly as fast as it crosses that top."]}}, "loss_by_H₂": {"equation": "C₂H₃O* + H₂ → C₂H₄O + H*", "doubts": ["Some of these results are doubtful; see the notes after them."], "vibrations": "calculated", "notes_on_the_results": {"doubts": ["The layer is crowded, in that its weakest molecule gains 1.1 eV less than a lone one in r²SCAN+rVV10. Any one molecule's loss can relieve that, so a fast loss may only thin the layer."]}}, "notes_on_the_results": {"doubts": ["A lone molecule's first product reacted further as DFT relaxed it, and the layer is of what it became. In a crowded layer that might not happen."]}}, "TiO₂": {"form": "a layer of C₂H₃O₂ from AcOH, held by O–Ti bonds, in place of some of the face's OH (AcOH + OH* → C₂H₃O₂* + H₂O)", "molecules_in_the_cell": 6, "height_Å": 1.9, "bonds_to_the_face": {"O–Ti": {"for_each_molecule": 2.3, "mean_Å": 2.13}, "C–Ti": {"for_each_molecule": 0.3, "mean_Å": 2.53}}, "share_of_the_face_hidden_from_above": 0.7, "widest_opening_from_above_Å": 4.9, "widest_opening_with_one_missing_Å": 6.4, "energy_of_adding_the_first_eV": {"r²SCAN+rVV10": -0.78, "rev-vdW-DF2": -0.64, "optB88-vdW": -0.71, "HSE06-D3(BJ)": -0.73, "ωB97M-V": -0.76, "spread": "0.14 eV (18%)"}, "loss_by_H₂": {"equation": "C₂H₃O₂* + H₂ → AcOH + H*", "doubts": ["Some of these results are doubtful; see the notes after them."], "vibrations": "calculated", "notes_on_the_results": {"doubts": ["A stretch of its way has no located saddle, and a higher one may lie there.", "The layer is crowded, in that its weakest molecule gains 0.6 eV less than a lone one in r²SCAN+rVV10. Any one molecule's loss can relieve that, so a fast loss may only thin the layer."]}}}}, "precursor_on_a_full_layer": {"Mo(110)": {"note": "These take the layer as given, though r²SCAN+rVV10 doesn't show it to stay at 250 or 400 or 550 °C.", "cell": "1.54 nm², with 130 atoms in the slab and its layer, 2×2 k-points and a cutoff of 540 eV", "not_searched": ["No further reaction was searched, since in the learned potential the precursor reacts freely with the face itself."], "whole_molecule": {"held_by": "bonding of its Cl to the face's Mo and bonding of its Mo to an inhibitor's O", "shortest_distances_Å": {"its Mo to an inhibitor's O": 2.19, "its Cl to the face's Mo": 2.52}, "height_of_its_Mo_above_the_undisturbed_layer's_highest_heavy_atom_Å": 0.3, "bader_charge_of_the_bound_molecule_e": -0.99, "binding_energy_eV": {"r²SCAN+rVV10": -2.48, "rev-vdW-DF2": -1.78, "optB88-vdW": -2.01, "spread": "0.70 eV (28%)"}, "vibrations": "estimated", "desorption": {"log10_prefactor_per_second_at_400_C": 18.1, "log10_rate_constant_per_second": {"r²SCAN+rVV10": [-4.6, 0.5, 3.7], "rev-vdW-DF2": [2.2, 5.8, 8.0], "optB88-vdW": [0.0, 6.6]}}}, "fastest_reaction_by_r²SCAN+rVV10_at_400_C": {"equation": "MoCl₅ → its products* (Mo–Cl parted)", "doubts": ["Some of these results are doubtful; see the notes after them."], "sort": "the reaction of a pose as DFT relaxed it", "reaction_energy_eV": {"r²SCAN+rVV10": -2.92, "rev-vdW-DF2": -2.15, "optB88-vdW": -2.39, "spread": "0.77 eV (26%)"}, "vibrations": "estimated", "notes_on_the_results": {"doubts": ["No barrier was found on the path to its product, so its rate is an upper limit.", "That nothing hinders its way from the gas is the learned potential's finding alone."]}}}, "TiO₂": {"cell": "1.46 nm², with 147 atoms in the slab and its layer, 1×1 k-points and a cutoff of 540 eV", "doubts": ["Some of these results are doubtful; see the notes after them."], "not_searched": ["The layer leaves no site for exchange of its Cl with the face's O–H.", "The products of an attack at the O that anchors the inhibitor, with a ligand going to the face's Ti didn't keep their bonds as DFT relaxed them."], "whole_molecule": {"held_by": "bonding of its Mo to an inhibitor's O", "shortest_distances_Å": {"its Mo to an inhibitor's O": 2.15}, "height_of_its_Mo_above_the_undisturbed_layer's_highest_heavy_atom_Å": 1.6, "bader_charge_of_the_bound_molecule_e": -0.11, "binding_energy_eV": {"r²SCAN+rVV10": -1.09, "rev-vdW-DF2": -0.93, "optB88-vdW": -1.11, "HSE06-D3(BJ)": -1.1, "spread": "0.18 eV (17%)"}, "vibrations": "estimated", "desorption": {"log10_prefactor_per_second_at_400_C": 18.3, "log10_rate_constant_per_second": {"r²SCAN+rVV10": [8.6, 10.8, 12.2], "rev-vdW-DF2": [10.2, 12.0, 13.2], "optB88-vdW": [8.5, 10.7, 12.1], "HSE06-D3(BJ)": [8.6, 10.8, 12.1], "spread": [1.7, 1.3, 1.1]}}}, "fastest_reaction_by_r²SCAN+rVV10_at_400_C": {"equation": "MoCl₅ → MoCl₄* + Cl*", "doubts": ["Some of these results are doubtful; see the notes after them."], "sort": "scission of its Mo–Cl bond", "lengths_at_its_top_Å": {"Mo–Cl, parting": 3.36, "Mo–O, forming": 1.76, "Cl–Ti, forming": 2.26}, "reaction_energy_eV": {"r²SCAN+rVV10": -0.69, "rev-vdW-DF2": -0.51, "optB88-vdW": -0.79, "HSE06-D3(BJ)": -0.62, "spread": "0.28 eV (41%)"}, "vibrations": "calculated and from the clean face and estimated", "notes_on_the_results": {"doubts": ["By r²SCAN+rVV10 at 400 °C its product mostly falls back, so its rate rests on the assumed further step, and would be higher if that is quicker.", "Other bonds changed too, or an inhibitor was pushed up, and the energies include that."]}}, "notes_on_the_results": {"doubts": ["D3's coefficients for Mo switch near these structures, by a step of about 0.09 eV for each such atom, so HSE06-D3(BJ)'s values are less sure."]}}}, "precursor_on_a_layer_with_one_molecule_missing": {"Mo(110)": {"note": "These take the layer as given, though r²SCAN+rVV10 doesn't show it to stay at 250 or 400 or 550 °C.", "cell": "1.54 nm², with 123 atoms in the slab and its layer, 2×2 k-points and a cutoff of 540 eV", "not_searched": ["No further reaction was searched, since in the learned potential the precursor reacts freely with the face itself."], "whole_molecule": {"held_by": "bonding of its Mo to an inhibitor's O, bonding of its Cl to the face's Mo and bonding of its Mo to the face's Mo", "shortest_distances_Å": {"its Cl to the face's Mo": 2.54, "its Mo to an inhibitor's O": 2.09}, "height_of_its_Mo_above_the_undisturbed_layer's_highest_heavy_atom_Å": 0.0, "bader_charge_of_the_bound_molecule_e": -1.25, "binding_energy_eV": {"r²SCAN+rVV10": -4.06, "rev-vdW-DF2": -3.1, "optB88-vdW": -3.27, "spread": "0.96 eV (24%)"}, "vibrations": "estimated", "desorption": {"log10_prefactor_per_second_at_400_C": 18.1, "log10_rate_constant_per_second": {"r²SCAN+rVV10": [-19.8, -11.3, -6.0], "rev-vdW-DF2": [-10.5, -0.1], "optB88-vdW": [-12.2, -1.1]}}}, "fastest_reaction_by_r²SCAN+rVV10_at_400_C": {"equation": "MoCl₅ → MoCl₄* + Cl*", "doubts": ["Some of these results are doubtful; see the notes after them."], "sort": "scission of its Mo–Cl bond", "reaction_energy_eV": {"r²SCAN+rVV10": -4.58, "rev-vdW-DF2": -4.15, "optB88-vdW": -4.13, "spread": "0.45 eV (10%)"}, "vibrations": "from the clean face and estimated", "notes_on_the_results": {"doubts": ["No barrier was found on the path to its product, so its rate is an upper limit.", "That nothing hinders its way from the gas is the learned potential's finding alone.", "The search moved inhibitors by up to 1.6 Å across the face, and the energies include that. No barrier to those moves was calculated, so the layer may block more than this shows."]}}, "other_reactions": [{"equation": "MoCl₅ → its products* (Mo–Cl parted)", "doubts": ["Some of these results are doubtful; see the notes after them."], "r²SCAN+rVV10": {"reaction_energy_eV": -3.68}, "notes_on_the_results": {"doubts": ["No barrier was found.", "At 400 °C its product mostly falls back.", "That nothing hinders its way from the gas is the learned potential's finding alone."]}}]}, "TiO₂": {"cell": "1.46 nm², with 142 atoms in the slab and its layer, 1×1 k-points and a cutoff of 540 eV", "whole_molecule": {"held_by": "bonding of its Mo to the face's O and hydrogen bonding of its Cl to the face's H", "shortest_distances_Å": {"its Cl to the face's H": 2.35, "its Mo to the face's O": 2.17}, "height_of_its_Mo_above_the_undisturbed_layer's_highest_heavy_atom_Å": 1.4, "bader_charge_of_the_bound_molecule_e": -0.12, "binding_energy_eV": {"r²SCAN+rVV10": -1.22, "optB88-vdW": -1.25, "HSE06-D3(BJ)": -1.38}, "vibrations": "estimated", "desorption": {"log10_prefactor_per_second_at_400_C": 18.6, "log10_rate_constant_per_second": {"r²SCAN+rVV10": [7.6, 10.1, 11.6], "rev-vdW-DF2": [9.5, 11.5, 12.8], "optB88-vdW": [7.4, 9.9, 11.5], "HSE06-D3(BJ)": [6.1, 8.9, 10.7], "spread": [3.4, 2.6, 2.1]}}}, "other_reactions": [{"equation": "MoCl₅ → MoCl₄* + Cl*", "doubts": ["Some of these results are doubtful; see the notes after them."], "r²SCAN+rVV10": {"reaction_energy_eV": -0.73}, "notes_on_the_results": {"doubts": ["At 400 °C its product mostly falls back.", "The search moved inhibitors by up to 2.2 Å across the face, and the energies include that. No barrier to those moves was calculated, so the layer may block more than this shows.", "Other bonds changed too, or an inhibitor was pushed up, and the energies include that."]}}, {"equation": "[C₂H₃O₂]* + MoCl₅ → Cl* + [C₂H₃O₂]MoCl₄*, where the inhibitor's group is in square brackets", "doubts": ["Some of these results are doubtful; see the notes after them."], "r²SCAN+rVV10": {"reaction_energy_eV": -0.48}, "notes_on_the_results": {"doubts": ["At 400 °C its product mostly falls back.", "Its saddle wasn't followed down to the reactants and the products.", "Other bonds changed too, or an inhibitor was pushed up, and the energies include that."]}}]}}}